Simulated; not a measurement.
{"formula": "Ni3Pt4Al2", "space_group": "C2/m", "property": "magnetic ground state among collinear orders", "method": {"name": "r²SCAN", "program": "dft", "known_error": "On metals of V to Ni other than oxides and halides in our tests, it told rightly whether a magnet has a net moment or is an antiferromagnet in 82 of 96, made strong magnets' net moments 14% too large on average, and gave moments to 13 of 22 that have no magnetic order. Its competing phases and elements may have used any of our builds. Put on one zero, their energies agreed within 0.13 meV per atom in nine of ten, but about one magnetic run in fifty ended in another state."}, "notes": ["The moments are spins alone, and a site's is that within a sphere whose radius is about 0.4 of its atom's shortest bond.", "A label such as Ni1 counts that element's sites, in the structure's order.", "The values with spin–orbit coupling rest on a further run, with no atom moved and the spins started along c. All the others leave it out.", "Moments that are too large can reverse the polarisation's sign, as they do in iron.", "In our tests r²SCAN made most magnetic metals' net moments too large, a few by over half. A weak moment can be several times too large, and even a large one may not be real."], "caution": "Some of these results are doubtful; see the notes after them.", "structure": {"cell": {"a": 8.071, "b": 3.86, "c": 7.916, "beta": 103.73}, "sites": [["Ni", "2a", 0, 0, 0], ["Ni", "4i", 0.3383, 0, 0.4587], ["Pt", "4i", 0.0095, 0, 0.3325], ["Pt", "4i", 0.336, 0, 0.1114], ["Al", "4i", 0.3269, 0, 0.7739]], "relaxed_in": "r²SCAN", "starting_structure": "a calculated one from the Alexandria database"}, "values": {"magnetic_order": "ferromagnetic", "kind_of_order_is_decided_in_this_method": false, "net_moment_μB_per_formula_unit": 1.95, "magnetisation_T": 0.19, "site_moments_μB": {"Ni1": 0.75, "Ni2": 0.5, "Pt1": 0.1, "Pt2": 0.1}, "spin_polarisation_at_fermi_level_percent": -44, "with_spin_orbit": {"sizes_of_spin_moments_μB": {"Ni": {"from": 0.47, "to": 0.68}}, "net_spin_moment_μB_per_formula_unit": 1.77}, "without_it_on_the_same_k_points": {"sizes_of_spin_moments_μB": {"Ni": {"from": 0.46, "to": 0.7}}, "net_spin_moment_μB_per_formula_unit": 1.76}, "list_of_orders": [{"order": "parallel spins", "energy_meV_per_magnetic_atom": 0}, {"order": "spins opposed in none of the Ni2–Ni2 pairs at 2.53 Å, half at 2.57 Å and all of the Ni1–Ni2 pairs at 4.00 Å", "energy_meV_per_magnetic_atom": 3.7}, {"order": "spins opposed in none of the Ni2–Ni2 pairs at 2.53 Å, none at 2.57 Å and all of the Ni1–Ni2 pairs at 4.00 Å", "energy_meV_per_magnetic_atom": 10.1}, {"order": "spins opposed in all of the Ni2–Ni2 pairs at 2.53 Å, half at 2.57 Å and all of the Ni1–Ni2 pairs at 4.00 Å (0.3 to 0.7 μB on Ni)", "energy_meV_per_magnetic_atom": 13.1}]}, "ground_state": {"method": "r²SCAN", "program": "dft", "energy_above_hull_meV_per_atom": 64}, "notes_on_the_results": {"notes": ["By their coarse meshes of k-points, the list's energies can be several meV off.", "The polarisation is averaged over about 0.1 eV, and is negative since it favours the minority spin.", "The magnetic order is undecided, since the lowest states are too close to rank with confidence. One of them has opposed spins and no net moment, and the values are for another.", "This is the lowest state found from 15 collinear starts. The list's distances and energies, per Ni, are from rougher runs with fewer k-points, on the structure relaxed from parallel spins. With the two compared states relaxed and with the full k-points, the best other state lies 2.2 meV per Ni higher. The list leaves out further states, from +11.4 up."]}}